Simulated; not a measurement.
{"formula": "ZnGeO3", "space_group": "R3c", "property": "point defect", "of": {"defect": "Zn on Ge's site"}, "method": {"name": "HSE06 supercell at one k-point, with the atoms held where r²SCAN left them after a search in PBEsol, and corrected for its size", "program": "VASP 6.6.1, with our DFT code for the band gap and the permittivities, and pydefect 0.10.1 for the correction", "known_error": "This sort of defect wasn't checked systematically, but donors' levels deeper than 0.1 eV were 0.3 eV from measured ones on average, and anion vacancies' 0.5 eV; it binds localised holes less deeply than our study in r²SCAN, by up to 2 eV in the widest gaps."}, "notes": ["Charges from 0 to −2 were calculated, in a supercell of 80 atoms whose images lie 10.0 Å apart. There, at one mean-value k-point, away from Γ, VASP relaxed twelve defect structures with PBEsol, and then, with r²SCAN, the best at each charge that the defect held. A relaxation stops, often at its first step in the second functional, once it is predicted to gain under 4 meV more in the first or 8 meV in the second, and that gain is counted. One that runs out of steps may have up to 50 meV left. The size correction (after Kumagai and Oba) uses a static permittivity of 14 to 26 by axis.", "This Zn has no valence electron left to give once the defect's charge is −2, so at 0 the further holes are on the host's atoms. Only the nearest neighbours are listed, so longer bonds may be left out.", "The remaining notes are on the crystal's structure and ground state.", "The gap of an oxide of Zn, Cd, In or tetravalent Sn in r²SCAN is often half the real one."], "caution": "Some of these results are doubtful; see the notes after them.", "values": {"host_band_gap_eV": 3.68, "stable_charges": [0, -1, -2], "further_charges_may_be_stable": true, "transition_levels": [{"charges": "0/-1", "above_valence_band_eV": null, "below_conduction_band_eV": null}, {"charges": "-1/-2", "above_valence_band_eV": 0.89, "below_conduction_band_eV": 2.79}]}, "structure": {"cell": {"a": 5.016, "c": 13.051}, "sites": [["Zn", "6a", 0, 0, 0], ["Ge", "6a", 0, 0, 0.2238], ["O", "18b", 0.0542, 0.345, 0.2967]], "relaxed_in": "r²SCAN", "starting_structure": "a calculated one from the Open Quantum Materials Database"}, "ground_state": {"method": "r²SCAN", "program": "our DFT code", "energy_above_hull_meV_per_atom": 81, "magnetic_order": "none"}, "notes_on_the_results": {"notes": ["VASP then ran HSE06 on four of the defect's structures and on the perfect cell, with the atoms held. Those are the states that were stable in r²SCAN or might become so, and the hybrid hasn't tested any other charge. The valence-band top is the perfect cell's highest level, moved by r²SCAN's step from its k-point to the true top, and the gap of 3.7 eV is HSE06's by our DFT code.", "A carrier that is widely spread in r²SCAN isn't shown to be localised in the hybrid. In so small a cell its exchange with itself and the size correction then make its level too deep, so that isn't settled. In our tests such acceptors came out 0.15 to 0.35 eV deeper than measured.", "As the Fermi level rises through the gap, the defect's charge goes from 0 to −1, then −2. (0/−1) isn't settled, and came out 0.28 eV above the valence-band top and 3.40 eV below the conduction-band bottom. (−1/−2) lies 0.89 eV above the valence-band top and 2.79 eV below the conduction-band bottom. No positive state was found to be stable in the gap.", "Counting from the valence-band top, the study from r²SCAN's energies, in the same gap, has (0/−1) not settled; (−1/−2) at 1.36 eV. That study's energy at a charge of −1 isn't plain r²SCAN's, whose self-interaction tends to spread a carrier. The trapped hole's energy is taken from its orbital, as calculated in the same structure without that carrier.", "At a charge of −2, it has 6 O at 1.97 to 2.13 Å, where Ge had 6 O at 1.87 to 1.95 Å. At a charge of −1, with one unpaired electron and 73% of the atoms' spin on four O and one Zn, it has 6 O at 1.94 to 2.10 Å, where Ge had 6 O at 1.87 to 1.95 Å. At a charge of 0, it has 6 O at 1.90 to 2.26 Å, where Ge had 6 O at 1.87 to 1.95 Å, and lies 0.3 Å off the site, and one O atom has moved 1.2 Å off its site, and two O have formed a bond of 1.51 Å.", "At a charge of 0, HSE06 leaves a force of 0.9 eV/Å, net of any in the perfect cell, on an atom, so that state might gain up to some tenths of an eV by relaxing. With self-interaction taken out, the study in r²SCAN traps a hole 1.36 eV from the valence-band top, at a charge of −1. Methods can differ by half an eV or more on such a carrier, even on one structure.", "No run was made at a positive charge, since the search stops where PBEsol shows no level of the defect's own for more holes, so such a state isn't ruled out.", "HSE06 often makes so wide a gap too narrow, by a few tenths of an eV or, in the widest, by over 2 eV, so levels may lie further from one edge or both than is given, and one just inside the true gap may be missed.", "The remaining notes are on the crystal's structure and ground state.", "Another structure of this formula, one from the Materials Project in space group R-3, lies 65 meV per atom below the crystal."]}, "run_times": {"this_property": ["Our DFT code, r²SCAN single point (10 atoms, 98 k-points): 5 s on 4 vCPUs (Intel Xeon 6975P-C).", "Our DFT code, HSE06 single point (10 atoms, 98 k-points): 15 s on 16 vCPUs (AMD EPYC).", "Our DFT code, r²SCAN single point with band energies (10 atoms, 6×6×6 k-mesh, bands at 4 k-points): 7 s on 4 vCPUs (AMD EPYC).", "Our DFT code, r²SCAN DFPT Γ-point phonons, permittivity and Born charges with their ground state (10 atoms, 162 k-points, further k-points of its own for the field's response): 2.2 min on 4 vCPUs (AMD EPYC 7R43).", "pydefect, finite-size charge corrections, 18 runs: 2 to 4 s each on 4 vCPUs, summing to 44 s.", "Its runs, timed or not, include those on the perfect crystal, and the semilocal search for the defect's structures."]}}